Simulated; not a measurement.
{"series": "on α-cristobalite SiO₂(101) with 4.9 single silanols per nm²: first MCl₃ binds at O–H and loses Cl as HCl; and in this step Sb(SiMe₃)₃ binds to the grafted group, whose Cl leaves with one SiMe₃", "what_changes": "the central atom M", "about": "These values are gathered from the members' own records, and the series may have further members that aren't given here. A pair of members is compared in the methods that have both. The methods disagree on it if two put it in opposite orders, each by more than any stated margin, and it's otherwise too close to tell if one is within that margin. Signs are counted likewise. A percentage is null where the mean size is within the margin. Agreement between methods doesn't show that they're right.", "quantities": [{"quantity": "the barrier from the lowest earlier minimum on the surface to the saddle, in eV"}, {"quantity": "the largest rise on the whole way from the reactants to the products, any desorption included, in eV"}, {"quantity": "the saddle's energy from the gas, in eV"}, {"quantity": "the adsorption energy, in eV", "methods_and_checks": ["Plane-wave PAW DFT on slabs in the DFT code, with no zero-point terms. A learned potential proposed the structures, r²SCAN+rVV10 converged them, and any other method is a single point on those. This sort of step hasn't been checked against measurements. Where 17 of our saddles' energies from the gas were set against experiments, mostly for small molecules on silicon and metals, r²SCAN+rVV10 was off by 0.38 eV on average (70% of their mean size), and too low in 16. On the same structures the error was 0.30 eV (55%) in rev-vdW-DF2, 0.28 eV (51%) in RPBE. RPBE has no dispersion term, so can put a state that dispersion binds, as it does a large adsorbed molecule, far too high. The methods' agreement is therefore also counted without it."], "members": [{"member": "Bi", "r²SCAN+rVV10": -1.29, "HSE06-D3(BJ)": -1.54, "rev-vdW-DF2": -1.23, "RPBE": 0.13, "ωB97M-V": -1.24}, {"member": "Ga", "note": "In its adsorbed state a bond of the surface's own has already changed.", "r²SCAN+rVV10": -1.44, "HSE06-D3(BJ)": -1.71, "rev-vdW-DF2": -1.37, "RPBE": -0.25, "ωB97M-V": -1.5}, {"member": "In", "r²SCAN+rVV10": -1.59, "HSE06-D3(BJ)": -1.8, "rev-vdW-DF2": -1.47, "RPBE": -0.32, "ωB97M-V": -1.64}, {"member": "Sb", "r²SCAN+rVV10": -1.08, "HSE06-D3(BJ)": -1.32, "rev-vdW-DF2": -0.96, "RPBE": 0.48, "ωB97M-V": -1.02}], "agreement": {"margin": 0.03, "all methods but RPBE": {"on_each_member's_sign": {"agree": 4, "disagree": 0}, "on_each_pair's_order": {"agree": 6, "disagree": 0}}, "all methods": {"on_each_member's_sign": {"agree": 2, "disagree": 2}, "on_each_pair's_order": {"agree": 6, "disagree": 0}}, "HSE06-D3(BJ) against r²SCAN+rVV10": {"on_each_member's_sign": {"agree": 4, "disagree": 0}, "on_each_pair's_order": {"agree": 6, "disagree": 0}, "mean_difference": -0.242, "mean_absolute_difference_as_percent_of_the_mean_size": 18.0, "mean_absolute_difference_in_changes_between_members_as_percent_of_their_mean_size": 11.3}, "rev-vdW-DF2 against r²SCAN+rVV10": {"on_each_member's_sign": {"agree": 4, "disagree": 0}, "on_each_pair's_order": {"agree": 6, "disagree": 0}, "mean_difference": 0.0925, "mean_absolute_difference_as_percent_of_the_mean_size": 6.9, "mean_absolute_difference_in_changes_between_members_as_percent_of_their_mean_size": 13.7}, "ωB97M-V against r²SCAN+rVV10": {"on_each_member's_sign": {"agree": 4, "disagree": 0}, "on_each_pair's_order": {"agree": 6, "disagree": 0}, "mean_difference": 0.0, "mean_absolute_difference_as_percent_of_the_mean_size": 4.1, "mean_absolute_difference_in_changes_between_members_as_percent_of_their_mean_size": 27.4}, "RPBE against r²SCAN+rVV10": {"on_each_member's_sign": {"agree": 2, "disagree": 2}, "on_each_pair's_order": {"agree": 6, "disagree": 0}, "mean_difference": 1.36, "mean_absolute_difference_as_percent_of_the_mean_size": 100.7, "mean_absolute_difference_in_changes_between_members_as_percent_of_their_mean_size": 75.0}}}, {"quantity": "the reaction energy, in eV", "methods_and_checks": ["Plane-wave PAW DFT on slabs in the DFT code, with no zero-point terms. A learned potential proposed the structures, r²SCAN+rVV10 converged them, and any other method is a single point on those. This sort of step hasn't been checked against measurements. Where 17 of our saddles' energies from the gas were set against experiments, mostly for small molecules on silicon and metals, r²SCAN+rVV10 was off by 0.38 eV on average (70% of their mean size), and too low in 16. On the same structures the error was 0.30 eV (55%) in rev-vdW-DF2, 0.28 eV (51%) in RPBE. RPBE has no dispersion term, so can put a state that dispersion binds, as it does a large adsorbed molecule, far too high. The methods' agreement is therefore also counted without it."], "members": [{"member": "Bi", "r²SCAN+rVV10": -0.97, "HSE06-D3(BJ)": -1.1, "rev-vdW-DF2": -0.86, "RPBE": -0.35, "ωB97M-V": -1.02}, {"member": "Ga", "r²SCAN+rVV10": -1.01, "HSE06-D3(BJ)": -1.08, "rev-vdW-DF2": -1.02, "RPBE": -0.54, "ωB97M-V": -1.06}, {"member": "In", "r²SCAN+rVV10": -1.3, "HSE06-D3(BJ)": -1.36, "rev-vdW-DF2": -1.28, "RPBE": -0.8, "ωB97M-V": -1.33}, {"member": "Sb", "r²SCAN+rVV10": -1.01, "HSE06-D3(BJ)": -1.15, "rev-vdW-DF2": -0.92, "RPBE": -0.42, "ωB97M-V": -1.05}], "agreement": {"margin": 0.03, "all methods but RPBE": {"on_each_member's_sign": {"agree": 4, "disagree": 0}, "on_each_pair's_order": {"agree": 3, "disagree": 1, "too_close_to_tell": 2}}, "all methods": {"on_each_member's_sign": {"agree": 4, "disagree": 0}, "on_each_pair's_order": {"agree": 3, "disagree": 1, "too_close_to_tell": 2}}, "HSE06-D3(BJ) against r²SCAN+rVV10": {"on_each_member's_sign": {"agree": 4, "disagree": 0}, "on_each_pair's_order": {"agree": 4, "disagree": 0, "too_close_to_tell": 2}, "mean_difference": -0.1, "mean_absolute_difference_as_percent_of_the_mean_size": 9.3, "mean_absolute_difference_in_changes_between_members_as_percent_of_their_mean_size": 30.3}, "rev-vdW-DF2 against r²SCAN+rVV10": {"on_each_member's_sign": {"agree": 4, "disagree": 0}, "on_each_pair's_order": {"agree": 5, "disagree": 0, "too_close_to_tell": 1}, "mean_difference": 0.0525, "mean_absolute_difference_as_percent_of_the_mean_size": 5.4, "mean_absolute_difference_in_changes_between_members_as_percent_of_their_mean_size": 43.4}, "ωB97M-V against r²SCAN+rVV10": {"on_each_member's_sign": {"agree": 4, "disagree": 0}, "on_each_pair's_order": {"agree": 4, "disagree": 0, "too_close_to_tell": 2}, "mean_difference": -0.0425, "mean_absolute_difference_as_percent_of_the_mean_size": 4.0, "mean_absolute_difference_in_changes_between_members_as_percent_of_their_mean_size": 7.1}, "RPBE against r²SCAN+rVV10": {"on_each_member's_sign": {"agree": 4, "disagree": 0}, "on_each_pair's_order": {"agree": 5, "disagree": 0, "too_close_to_tell": 1}, "mean_difference": 0.545, "mean_absolute_difference_as_percent_of_the_mean_size": 50.8, "mean_absolute_difference_in_changes_between_members_as_percent_of_their_mean_size": 54.5}}}]}